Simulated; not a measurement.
{"formula": "Y6SeO12", "space_group": "R-3", "property": "doping limits", "method": {"name": "r²SCAN supercells of the charged native defects, at one k-point, corrected for their size, and set against HSE06's band edges", "program": "VASP 6.6.1, with our DFT code for the band edges and the permittivity, and pydefect 0.10.1 for the correction", "known_error": "Where two crystals' limits differed by 0.75 eV or more, the one with the lower value had reached the higher measured carrier density in 26 of 26 p-type pairs, mostly against three oxides, and 36 of 47 n-type ones, and in wide gaps the limits can be too hopeful by 0.7 eV or more."}, "notes": ["The limits are from vacancies of Y, Se and O; the vacancy of a whole SeO₆ ion; interstitial Y, Se and O; the antisites O on Y, O on Se, Y on O, Se on O, Se on Y and Y on Se. Net charges are in brackets, with any spin. With its electrons paired, each is taken at its usual charges, or, if it has none, at growing charges of both signs, up to one that is too great for it, and beyond 4 only as far as its ions' full charges lead. Unpaired electrons are tried where one of those states has a level for them. A listed state needn't be the defect's stable one anywhere in the gap, and at a high charge may include carriers that the host traps beside it. No molecular ion was calculated as an interstitial. The supercell has 76 atoms, and its images lie 9.7 Å apart. There, at one mean-value k-point, away from Γ, VASP relaxed 108 defect structures with PBEsol, and then, with r²SCAN, each defect's best at each charge that it held. A relaxation stops, often at its first step in the second functional, once it is predicted to gain under 4 meV more in the first or 8 meV in the second, and that gain is counted. One that runs out of steps may have up to 50 meV left. The size correction (after Kumagai and Oba) uses a static permittivity of 14.3 to 15.6 by axis.", "A limit is the Fermi level at which the first of these native defects costs nothing, and says nothing of whether a dopant dissolves or is shallow.", "The remaining notes are on the crystal's structure and ground state.", "The gap in r²SCAN is typically 20 to 30% too narrow, by our tests."], "caution": "Some of these results are doubtful; see the notes after them.", "values": {"host_band_gap_eV": 3.92, "p_type_limit_above_valence_band_eV": 0.85, "n_type_limit_below_conduction_band_eV": 1.49, "growth_for_these_limits": "the one that needs the least gas"}, "structure": {"cell": {"a": 9.664, "c": 9.29}, "sites": [["Y", "18f", 0.045, 0.2554, 0.6456], ["Se", "3a", 0, 0, 0], ["O", "18f", 0.0337, 0.2266, 0.4033], ["O", "18f", 0.0436, 0.1772, 0.8925]], "relaxed_in": "r²SCAN", "starting_structure": "a guess, made by putting other elements into another crystal's structure, and relaxing or resizing it with learned potentials"}, "ground_state": {"method": "r²SCAN", "program": "our DFT code", "energy_above_hull_meV_per_atom": 8, "magnetic_order": "none"}, "notes_on_the_results": {"notes": ["Aligned by the mean electrostatic potential, HSE06's valence-band top lies 0.77 eV below r²SCAN's, and its conduction-band bottom 0.42 eV above r²SCAN's, whose gap is 2.72 eV with the supercell's settings. The chemical potentials are bounded by the crystal's competing phases, calculated in our DFT code with r²SCAN at 0 K, and by O₂ at 1000 K and 1 bar, with free energies from CODATA and the NIST-JANAF tables. Any lower form of its own formula is ignored. These energies put the crystal 8 meV per atom above its competing phases of other formulas, which is within the functional's error, so it is taken as level with them, which narrows the chemical potentials' range or fixes them.", "p-type limit: 0.85 eV, counted from the valence-band top into the gap. With the Fermi level there, Se on Y (3+) costs nothing. This is with chemical potentials, counted from the elements at 0 K, of −8.73 eV for Y, −1.80 eV for Se and −0.63 eV for O, in equilibrium with solid Y₂O₃ from the Materials Project, solid Y₂O₂(SeO₄) (structure by analogy) and solid Y₂(SeO₃)₃ (structure by analogy). By these energies the crystal can't form from O₂ at 1000 K and 1 bar (−1.10 eV for O), so the growth that needs the least of that gas is taken, whether or not it is the best. For p-type doping it is usually the worst. The limit depends on how stable solid Y₂O₂(SeO₄) and solid Y₂(SeO₃)₃ really are, for which only a predicted structure was used.", "In that growth, with the Fermi level at the valence-band top, the formation energies, in the order in which the donors would pin it, are −2.54 eV for Se on Y (3+), −1.63 eV for the O vacancy (2+), −1.27 eV for Se on Y (2+, spin 1/2), −2.53 eV for interstitial Se (6+), −0.41 eV for Se on Y (+), −1.48 eV for interstitial Se (5+, spin 1/2), −0.93 eV for interstitial Se (4+), −0.93 eV for Se on O (6+), −0.14 eV for interstitial Y (3+), −0.18 eV for Se on O (5+, spin 1/2), 0.40 eV for Y on O (5+), 0.36 eV for Se on O (4+), 0.87 eV for the SeO₆ vacancy (6+), 0.15 eV for the O vacancy (+, spin 1/2), 1.21 eV for Se on O (3+, spin 1/2), 0.90 eV for interstitial Y (2+, spin 1/2), 2.14 eV for Y on O (4+, spin 1/2), 2.04 eV for Y on O (3+), 2.26 eV for Se on O (2+), 3.38 eV for Y on O (2+, spin 1/2), 4.05 eV for O on Y (+, spin 1) and 4.97 eV for Y on O (+). Where a defect costs more at a greater charge, by these energies it never takes that charge with the Fermi level in the gap. For a lower form of Y on O (4+, spin 1/2) there is only a rough estimate from PBEsol, by which it would pin the Fermi level later. Se on Y (3+) has 5 O at 1.70 to 1.81 Å, where Y had 7 O at 2.17 to 2.61 Å (of which 2 O are now 3.12 to 3.22 Å away), and lies 0.5 Å off the site.", "n-type limit: 1.49 eV, counted from the conduction-band bottom into the gap. With the Fermi level there, Y on Se (3−) costs nothing. This is in the same growth. The limit depends on how stable solid Y₂O₂(SeO₄) and solid Y₂(SeO₃)₃ really are, for which only a predicted structure was used.", "In that growth, with the Fermi level at the conduction-band bottom, the formation energies, in the order in which the acceptors would pin it, are −4.46 eV for Y on Se (3−), −1.35 eV for interstitial O (2−), −4.41 eV for O on Se (8−), −2.49 eV for O on Y (5−), −1.44 eV for the Y vacancy (3−), −2.81 eV for O on Se (7−, spin 1/2), −2.24 eV for the Se vacancy (6−), −1.87 eV for O on Se (6−), −0.87 eV for O on Y (4−, spin 1/2), −0.89 eV for the Se vacancy (5−, spin 1/2), −0.30 eV for O on Se (5−, spin 1/2), 0.02 eV for O on Y (3−), 0.62 eV for O on Se (4−), 0.83 eV for Se on O (4−), 0.63 eV for the Y vacancy (2−, spin 1/2), 0.55 eV for interstitial O (−, spin 1/2), 1.84 eV for O on Se (3−, spin 1/2), 1.75 eV for O on Y (2−, spin 1/2), 3.78 eV for Y on O (3−), 3.37 eV for Se on O (2−), 3.75 eV for O on Se (2−, spin 1), 5.40 eV for Y on O (2−, spin 1/2), 3.04 eV for O on Y (−), 5.92 eV for O on Se (−, spin 3/2) and 6.25 eV for Y on O (−). Y on Se (3−) has 6 O at 2.23 Å, where Se had 6 O at 1.84 Å.", "HSE06 often falls short in a gap this wide. DD-RSH-CAM, a hybrid whose exact exchange follows the crystal's screening in r²SCAN, puts the band edges 5.4 eV apart, by our DFT code and without spin–orbit coupling. In oxides that is often 0.5 eV or more too wide. With its edges in place of HSE06's, the same defects would give a p-type limit of 1.80 eV and an n-type limit of 2.04 eV. In our tests on four oxides and nitrides, published n-type limits lay within about 0.2 eV of DD-RSH-CAM's, and three p-type ones between the two hybrids'.", "O on Y (3+), O on Y (2+), O on Se (2+), O on Se (4+), O on Se (+), O on Se (3+), Se on O (8+), Se on O (7+) and Y on Se (2−) are left out, since each doesn't hold that charge here, and takes electrons from the valence band or from distant atoms. Se on O (−) and Se on O (3−) are left out, since each doesn't hold that charge here, and gives electrons to the conduction band or to distant atoms. Whether a defect holds a charge was tested only in PBEsol or r²SCAN, so a state that is left out might be held with the Fermi level between r²SCAN's band edge and HSE06's. One of the runs for each of O on Se (4−) and O on Se (6−) gave no usable energy, so a cheaper form may have been missed."]}, "run_times": {"this_property": ["Our DFT code, r²SCAN single point (19 atoms, 54 k-points): 7 s on 4 vCPUs (Intel Xeon).", "Our DFT code, HSE06 single point with band energies (19 atoms, 54 k-points, bands at 1 k-point): 68 s on 16 vCPUs (Intel Xeon).", "Our DFT code, r²SCAN single point with band energies (19 atoms, 100 k-points, bands at 4 k-points): 12 s on 4 vCPUs (Intel Xeon).", "Our DFT code, r²SCAN DFPT Γ-point phonons, permittivity and Born charges with their ground state (19 atoms, 81 k-points, further k-points of its own for the field's response): 54 s on 16 vCPUs (AMD EPYC).", "pydefect, finite-size charge corrections, 158 runs: 2 to 5 s each on 4 vCPUs, summing to 9.1 min.", "Our DFT code, r²SCAN DFPT permittivity and Born charges with their ground state (19 atoms, 81 k-points, further k-points of its own for the field's response): 16 s on 16 vCPUs (AMD EPYC).", "Our DFT code, RPA@r²SCAN dielectric matrix at one q-point with its ground state (19 atoms, 4 k-points, 1,045 empty bands, 150 eV screening cutoff): 25 s on 16 vCPUs (Intel Xeon).", "Our DFT code, DD-RSH-CAM single point (19 atoms, 54 k-points): 1.8 min on 16 vCPUs (Intel Xeon).", "Our DFT code, DD-RSH-CAM's screened stand-in single point with band energies (19 atoms, 54 k-points, bands at 1 k-point): 55 s on 16 vCPUs (AMD EPYC).", "Its runs, timed or not, include those on the perfect crystal, and any on an element, but not those behind its hull of competing phases."]}}